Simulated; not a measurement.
{"formula": "Tb2MgGe2", "space_group": "P4/mbm", "property": "optical response and colour of a metal", "method": {"name": "r²SCAN", "program": "our DFT code", "known_error": "In our tests on 21 metals, its reflectance near 633 nm missed the measured one by 4 percentage points in the median, but by 19 to 28 in copper, TiN and AuAl₂, and in an earlier test by 38 in VN."}, "notes": ["The spectrum is that of independent particles, without local fields or spin–orbit coupling. The free electrons' damping isn't calculated, but taken as 0.1 eV. The transitions between bands are smeared by 0.1 eV, and their lifetimes, which would smooth peaks and dips, are left out.", "A reflectance is a flat surface's at normal incidence, and the colour is that of its mirror reflection in daylight. They and ε are means over polarisations. The film is free-standing and has that mean ε, and the sunlight is AM1.5G. The sphere is far smaller than the wavelength, and a value for a range is a mean over photon energy.", "The 4f electrons of Tb are held in the core, so every transition from or to them is missing.", "The lowest plasmon is taken as the first energy at which ε₁ rises through zero with an ε₂ under 2, or under 5 if that zero is sharp. The strongest peak of energy loss can lie far higher. Over 8 eV ε₁ often grazes zero, so the plasmon can be many eV wide, and another zero could have counted. Its energy hasn't been tested against measurement.", "The remaining notes are on the crystal's structure and ground state.", "Tb is calculated as trivalent, with its 4f electrons held in the core, so their moment and levels are left out. Its PAW file is pslibrary's, regenerated with an added f projector that was set by agreement with VASP."], "structure": {"cell": {"a": 7.272, "c": 4.245}, "sites": [["Tb", "4g", 0.178, 0.678, 0], ["Mg", "2b", 0, 0, 0.5], ["Ge", "4h", 0.3778, 0.8778, 0.5]], "relaxed_in": "r²SCAN", "starting_structure": "a calculated one from the Materials Project"}, "values": {"unscreened_plasma_energy_of_free_electrons_eV": 2.68, "least_unscreened_plasma_energy_over_polarisations_eV": 2.34, "polarisation_of_plasmon_and_onset": "along c", "lowest_plasmon_eV": 14.77, "interband_onset_eV": null, "reflectance_percent": {"450 nm": 47, "550 nm": 48, "633 nm": 46, "650 nm": 46}, "permittivity_at_633_nm": {"ε1": 12, "ε2": 18}, "interband_ε2": {"0.5 eV": 16, "0.75 eV": 20, "1 eV": 16, "1.25 eV": 14, "1.5 eV": 15, "2 eV": 18, "3 eV": 15, "5 eV": 9.5}, "colour_CIELAB": {"L*": 75, "a*": -1, "b*": 1, "C*": 2}, "sunlight_absorbed_by_an_opaque_piece_percent": 53, "daylight_through_a_10_nm_film_percent": 23, "width_of_hyperbolic_range_eV": 0.0, "absorption_of_a_small_sphere_in_water_um2_per_um3": {"400 to 700 nm": 11, "700 to 1350 nm": 4.8}, "mean_interband_ε2_from_800_to_2500_nm": 16}, "ground_state": {"method": "r²SCAN", "program": "our DFT code", "energy_above_hull_meV_per_atom": 0, "magnetic_order_without_4f_moments": "none"}, "notes_on_the_results": {"notes": ["The free electrons' plasma energy is 2.68 eV (2.3 across c and 3.3 along c). The plasmon is given for light polarised along c, where the crystal conducts best. That polarisation's ε₁ first rises through zero at 0.72 eV, but with an ε₂ of 15 that is too damped to count as a plasmon. The lowest zero that is sharp, or has little loss, is the plasmon at 14.77 eV.", "Up to 8 eV, the mean ε₂ of the transitions between bands has local peaks of 20 at 0.8 eV and 19 at 2.3 eV. For light polarised along c, the ε₂ of the transitions between bands is already over 1 at 0.3 eV, the lowest energy that is looked at, so no onset is given. A clear window, in which it stays under 1 just above the plasmon, is looked for only where the plasmon lies under 5 eV.", "At 633 nm, depending on the polarisation, it reflects 48% across c and 43% along c, a contrast of 5 points.", "The absorption of a small sphere of it in water has no strong, clear peak between 0.5 and 5 eV, but rises to 56 μm² per μm³ by 5 eV. The sphere's plasmon needs ε₁ near −3.5 and a small ε₂.", "From 3.76 eV to 4.12 eV, ε₁ is negative for one polarisation and positive for another, and that is the widest of several such stretches. But to count as hyperbolic it has to be larger in size than ε₂ in both, and no such range is 0.05 eV wide. Within that stretch it comes nearest at 3.92 eV, where ε is −2.7 + 16i across c and 2.7 + 16i along c."]}, "run_times": {"this_property": ["Our DFT code, r²SCAN single point with independent-particle optics (10 atoms, 250 k-points, 84 empty bands): 34 min on 4 vCPUs (Intel Xeon 6975P-C)."]}}